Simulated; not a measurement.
{"formula": "Y3Fe2Ge3", "space_group": "Cmcm", "property": "magnetocrystalline anisotropy and orbital moments", "method": {"name": "r²SCAN with spin–orbit coupling, in the projected form, by second variation, summed by tetrahedra, without the spins' canting", "program": "dft", "known_error": "On 20 ferromagnetic metals in our tests, given their measured structures and orders, it had the measured easy direction for 16 and the anisotropy constant within a factor of two for 10, but another order can reverse its sign. r²SCAN has no unique form for spins that can tilt. On 60 random magnets with small cells, in the DFT code but with smearing, older PAW data and coarser k-meshes, the spin–orbit part in its multicollinear form, which we trust less, differed from the projected form's by a median of 21%, and had the other sign for 6."}, "notes": ["In the calculated order, spins are opposed in all of the Fe–Fe pairs at 3.19 Å and in none at 4.16 Å. The real crystal's pattern can be another.", "The anisotropy is for 0 K, and includes the dipolar energy. We haven't tested the orbital moments against measurements.", "An element's sites are numbered as they come in the structure.", "The remaining notes are on the crystal's structure and ground state.", "r²SCAN puts the magnetic metals Cr, Fe and Co too low in energy beside many of their compounds, so one that has been made can seem unstable, most of all where that element is among its competing phases.", "r²SCAN can give a metal moments that are too large, or that the real one lacks, and can choose the wrong order."], "structure": {"cell": {"a": 4.155, "b": 10.842, "c": 14.092}, "sites": [["Y", "4c", 0, 0.1403, 0.25], ["Y", "8f", 0, 0.4224, 0.114], ["Fe", "8f", 0, 0.279, 0.5831], ["Ge", "4c", 0, 0.8365, 0.25], ["Ge", "8f", 0, 0.117, 0.0415]], "relaxed_in": "r²SCAN", "starting_structure": "a guess, made by putting other elements into another crystal's structure, and relaxing or resizing it with learned potentials"}, "values": {"anisotropy_constant_MJ_per_m3": 0.094, "anisotropy_energy_meV_per_magnetic_atom": 0.046, "easy_axis": "b", "hard_axis": "a", "direction_is_clear_of_the_k_point_error": true, "orbital_moments_μB": {"spins along b": {"Y1": -0.017, "Y2": -0.001, "Fe": 0.072}, "spins along c": {"Y1": -0.007, "Y2": -0.007, "Fe": 0.07}}}, "ground_state": {"method": "r²SCAN", "program": "dft", "energy_above_hull_meV_per_atom": 77, "magnetic_order": "antiferromagnetic"}, "notes_on_the_results": {"notes": ["Spin–orbit coupling is added to the collinear state by second variation. In r²SCAN the spin moments within atomic spheres are Y1 ±0.17, Y2 ±0.08, Fe ±2.63 μB.", "The easiest direction is b. Spins along c cost 0.046 meV per magnetic atom more, and along a, the hardest, 0.120. The barrier between the first two is K = 0.094 MJ/m³, to within about 0.046 from the k-points and how they are summed.", "In meV per magnetic atom, the energy along c less that along b is made of +0.0346 from spin–orbit coupling in second variation with smearing, −0.0025 from removing the smearing and +0.0144 from the dipolar fields between the atoms (without a sample's shape). Half the change in each element's spin–orbit energy is Y +0.0144, Fe +0.0138, Ge +0.0098. That splits what two elements cause together equally between them, and would add up to the first part if second order were exact.", "Orbital moments are means over a site's atoms, projected on orthogonalised (Löwdin) atomic orbitals, in second variation, and positive where parallel to the atom's spin.", "The dipolar part is summed over the spin density of the run without spin–orbit coupling. It leaves out each atom's field on itself, taking an atom to be all the points that lie nearest to it. With touching spheres as the atoms, it would be +0.0133 meV per magnetic atom, in place of +0.0144.", "In its projected form, r²SCAN sees the spin density only along the direction that is being tested, so a tilt of the spins away from that direction has no exchange field. Symmetry lets the spins cant when they lie along some of these directions. The projected form leaves out the energy of that canting, which can exceed the whole anisotropy, and reverse its sign.", "The finest k-mesh has 1,440 points. The directions' energies are summed on it by tetrahedra, which have no smearing but converge more slowly with the k-mesh. The density, the spin and orbital moments and the elements' shares have a Gaussian smearing of 0.1 eV. The PAW data and the cutoff, of 561 eV, are the defaults of the DFT code."]}, "run_times": {"this_property": ["r²SCAN single point (16 atoms, 180 k-points, spin-polarised): 79 s on 8 vCPUs (Intel Xeon).", "NumPy and SciPy, dipolar sum over the spin density: 9 s on 8 vCPUs (Intel Xeon).", "r²SCAN single point with force-theorem magnetic anisotropy, continued from the converged state (16 atoms, 180 k-points, 1,440-point k-mesh for the non-self-consistent bands, spin-polarised): 11 min on 8 vCPUs (Intel Xeon).", "Together these used 1.7 vCPU-hours."]}}